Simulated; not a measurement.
{"material": "ZnO with Mg on 33.3% of the cation sites, as a (0001) film at +2% biaxial strain", "series": ["ZnO with n Mg on cation sites, in a cell of 48 formula units, as a film at +2% strain: the number n changes", "ZnO with 16 Mg on cation sites, in a cell of 48 formula units, as a film: the strain changes"], "method": "Plane-wave PAW DFT in our DFT code, with static nuclei, in a neutral periodic cell of 48 formula units, Zn32Mg16O48. Structures were searched with the learned potential PET-MAD, which also proposed the steps, and relaxed on r²SCAN+rVV10's forces at the k-point (¼, ¼, ¼). Values in r²SCAN, PBEsol and LDA are each relaxed again in that functional, on its own lattice, and HSE06's are single points on the r²SCAN+rVV10 structures. Energies, gaps and charges are taken on four k-points that include Γ, after a search for lower electronic states, which also tries spin in the main method, and in the others if the gap is narrow. A gap is between the last filled and the first empty level there, a defect's included. The smooth cutoff is centred at 570 eV, or 510 eV in HSE06. The film is a bulk cell with no surfaces, whose plane is held at this strain from the same composition's stress-free wurtzite phase (positive is tensile). Its height is free. The cations are in one fixed quasi-random arrangement. Coordinations are Hoppe's effective ones, with their weighted bond lengths. The dopants' and vacancies' sites aren't searched again in the reversed state, so it can differ in energy. Uniform reversal is a climbing elastic band on which the columns of atoms along c are held in step. The atoms are otherwise free. A barrier is its top over the starting state. That top wasn't tested for a second unstable direction, so a lower way may lie beside it. The polarisation is half the charge that a reversal moves along c, by Berry phases. Those phases, and the images' and the reversed state's energies, are at (¼, ¼, ¼). The steepest slope is the field along c at which the band's own path would run downhill throughout. Nothing is relaxed in a field, so it only estimates the intrinsic coercive field. Real films switch by nuclei and moving walls, at lower fields. The free path holds no atoms, and its barrier depends on the cell's size. It was searched with PET-MAD, on which its way between the saddles rests. The other methods have only the saddle that is highest in the main one.", "known_errors": ["The checks against measurements give mean differences, for r²SCAN+rVV10 unless another method is named. Our marks were set beforehand. A value's is in brackets, and changes between compositions or stresses have to be within 50% of their size, with 80% going the right way.", "The polarisation, against the remanent one of AlScN, AlBN, AlYN, AlGdN, GaScN and ZnMgO films: 7% off on 15 values (mark 10%); the changes are 37% off; 6 of 6 go the right way. This met our marks.", "The steepest slope of a uniform reversal's energy against its polarisation, in stress-free cells, against alloy films' coercive fields: 4.0 times as large on 9 values (mark 50%). This missed our marks. In clamped AlScN it's 6 times. Films switch by nuclei and moving walls.", "That slope's relative changes, against those of coercive fields: the changes are 39% off; 12 of 14 go the right way. This met our marks.", "Barriers have no measured values. Other dopants weren't checked, nor the effects of vacancies.", "VASP's r²SCAN+rVV10 differs by 1% on 6 barriers (of 228 meV per formula unit on average).", "In undoped crystals, on 24 barriers (of 409 meV per formula unit on average), the differences from the RPA are 3% for r²SCAN+rVV10, 4% for r²SCAN, 8% for PBEsol, 4% for LDA and 2% for HSE06.", "The free path is searched twice, the second time harder, and the lower sound one is kept. ", "Our DFT code warns that the Berry phases' mesh is coarse, but 2×2×4 k-points changed 7 polarisations by 0.2% at most.", "Another quasi-random arrangement of the dopants changed 12 uniform barriers by 4% on average, and 19 meV per formula unit at most."], "starting_state": {"r²SCAN+rVV10": {"a_A": 3.304, "c_A": 5.031, "c_over_a": 1.523, "mean_u": 0.3954, "least_and_most_buckling_of_a_column_A": [0.52, 0.53], "volume_per_cation_site_A3": 23.77, "by_element": {"Zn": {"coordination": 4.0, "bond_A": 1.984, "bader_charge_e": 1.28}, "Mg": {"coordination": 4.0, "bond_A": 1.976, "bader_charge_e": 1.74}, "O": {"coordination": 4.0, "bond_A": 1.981, "bader_charge_e": -1.43}}, "mean_stress_in_the_plane_GPa": 3.8}, "gap_eV": {"r²SCAN+rVV10": 2.04, "HSE06": 3.3}}, "uniform_reversal": {"by the layered hexagonal structure": {"motion": "Each buckled layer flattens, and buckles the other way.", "barrier_meV_per_formula_unit": {"r²SCAN+rVV10": 97.6, "r²SCAN": 104.7, "PBEsol": 103.9, "LDA": 106.7, "HSE06": 135.6}, "polarisation_uC_per_cm2": {"r²SCAN+rVV10": 72.8, "r²SCAN": 73.1, "PBEsol": 73.4, "LDA": 75.1}, "steepest_slope_as_a_field_there_and_back_MV_per_cm": {"r²SCAN+rVV10": [13.7, 13.7], "r²SCAN": [14.5, 14.5], "PBEsol": [14.3, 14.3], "LDA": [14.8, 14.8]}, "reversed_state's_energy_meV_per_formula_unit": {"r²SCAN+rVV10": -0.1, "r²SCAN": -0.1, "PBEsol": -0.1, "LDA": -0.1}, "r²SCAN+rVV10": {"anions'_mean_travel_against_the_cations_A": 1.052, "effective_charge_of_an_anion_over_that_travel_e": -2.05, "images": {"charge_switched_uC_per_cm2": [0.0, 5.9, 13.6, 23.7, 37.0, 53.5, 72.8, 92.1, 108.7, 122.1, 132.1, 139.8, 145.7], "energy_meV_per_formula_unit": [0.0, 5.5, 19.8, 40.3, 64.9, 87.5, 97.7, 87.6, 64.8, 40.1, 19.6, 5.4, -0.1], "largest_force_left_eV_per_A": 0.03}}, "top": {"r²SCAN+rVV10": {"a_A": 3.304, "c_A": 4.548, "c_over_a": 1.377, "mean_u": 0.5, "least_and_most_buckling_of_a_column_A": [0.0, 0.0], "volume_per_cation_site_A3": 21.49, "by_element": {"Zn": {"coordination": 3.7, "bond_A": 1.941, "bader_charge_e": 1.3}, "Mg": {"coordination": 4.2, "bond_A": 1.961, "bader_charge_e": 1.74}, "O": {"coordination": 3.8, "bond_A": 1.949, "bader_charge_e": -1.45}}, "mean_stress_in_the_plane_GPa": -13.2}, "gap_eV": {"r²SCAN+rVV10": 2.33, "HSE06": 3.62}}}}, "lowest_free_path_found": {"search": "PET-MAD relaxed 10 paths, towards 1 reversed state. The one that was kept, by its r²SCAN+rVV10 top, began as the route by the layered hexagonal structure, taken by single columns. It has 14 high summits in PET-MAD, of which r²SCAN+rVV10 refined 2.", "barrier_meV_per_formula_unit": {"r²SCAN+rVV10": 51.4, "r²SCAN": 48.4, "PBEsol": 47.0, "LDA": 52.0, "HSE06": 47.9}, "r²SCAN+rVV10": {"barrier_eV_per_cell": 2.47, "barrier_over_the_lowest_uniform_one": 0.53, "columns_at_the_top": {"under a fifth of the way": 10, "on their way": 1, "over four fifths of the way": 13}}, "top": {"r²SCAN+rVV10": {"a_A": 3.304, "c_A": 5.055, "c_over_a": 1.53, "mean_u": 0.5154, "least_and_most_buckling_of_a_column_A": [-0.55, 0.54], "volume_per_cation_site_A3": 23.89, "by_element": {"Zn": {"coordination": 3.9, "bond_A": 1.975, "bader_charge_e": 1.28}, "Mg": {"coordination": 4.0, "bond_A": 1.968, "bader_charge_e": 1.74}, "O": {"coordination": 3.9, "bond_A": 1.972, "bader_charge_e": -1.43}}, "mean_stress_in_the_plane_GPa": 1.9}, "gap_eV": {"r²SCAN+rVV10": 2.05, "HSE06": 3.36}}}, "changes": {"from": "ZnO with Mg on 33.3% of the cation sites, as a (0001) film at 0% biaxial strain", "the barrier to uniform reversal by the layered hexagonal structure, in meV per formula unit": {"r²SCAN+rVV10": -103.5, "r²SCAN": -99.4, "PBEsol": -94.8, "LDA": -104.5, "HSE06": -101.5, "methods_agree_on_the_sign": "yes"}, "the barrier on the lowest free path found, in meV per formula unit": {"r²SCAN+rVV10": -9.1, "r²SCAN": -7.4, "PBEsol": -6.5, "LDA": -7.9, "HSE06": -4.4, "methods_agree_on_the_sign": "yes"}, "the polarisation that reverses by the layered hexagonal structure, in μC/cm²": {"r²SCAN+rVV10": -9.7, "r²SCAN": -9.1, "PBEsol": -9.1, "LDA": -9.7, "methods_agree_on_the_sign": "yes"}}, "r²SCAN+rVV10_structure_at_the_top_by_the_layered_hexagonal_structure": {"cell_A": [[9.911, 0.0, 0.0], [0.0, 11.444, 0.0], [0.0, 0.0, 9.096]], "fractional_positions": {"Zn": "0.0004 0.0007 0.9740; 0.1685 0.2499 0.9738; 0.0000 0.1670 0.2241; 0.0005 0.0000 0.4740; 0.1667 0.2506 0.4744; 0.9996 0.1686 0.7236; 0.1683 0.4171 0.7239; 0.9992 0.6652 0.2207; 0.1658 0.9164 0.2245; 0.9997 0.4996 0.4724; 0.9993 0.6654 0.7285; 0.1656 0.9167 0.7235; 0.3332 0.1675 0.2227; 0.5001 0.4174 0.2237; 0.5006 0.2498 0.4758; 0.3343 0.5003 0.9738; 0.5000 0.7502 0.9753; 0.5005 0.9159 0.2225; 0.4994 0.7509 0.4722; 0.5004 0.9156 0.7252; 0.8318 0.2494 0.9748; 0.6665 0.1664 0.2203; 0.6673 0.9988 0.4738; 0.8324 0.2493 0.4721; 0.6657 0.1668 0.7262; 0.8330 0.4170 0.7246; 0.6664 0.5007 0.9752; 0.8342 0.9163 0.2211; 0.6668 0.5001 0.4718; 0.8337 0.7494 0.4734; 0.6669 0.6673 0.7243; 0.8342 0.9170 0.7270", "Mg": "0.1679 0.4164 0.2247; 0.0006 0.4990 0.9771; 0.1644 0.7506 0.9739; 0.1640 0.7506 0.4744; 0.3322 0.9995 0.9729; 0.5000 0.2511 0.9700; 0.3331 0.0003 0.4750; 0.3334 0.1672 0.7251; 0.5014 0.4172 0.7228; 0.3340 0.6665 0.2262; 0.3342 0.4995 0.4741; 0.3335 0.6666 0.7216; 0.6675 0.9995 0.9737; 0.8322 0.4162 0.2229; 0.8347 0.7500 0.9751; 0.6657 0.6670 0.2230", "O": "0.9998 0.0005 0.2259; 0.1677 0.2486 0.2252; 0.0001 0.1668 0.4757; 0.1652 0.4175 0.4613; 0.0002 0.0014 0.7220; 0.1664 0.2521 0.7230; 0.0002 0.1681 0.9721; 0.1699 0.4168 0.9873; 0.0000 0.4993 0.2126; 0.1666 0.7488 0.2251; 0.9984 0.6653 0.4784; 0.1671 0.9165 0.4721; 0.0006 0.4973 0.7369; 0.1667 0.7497 0.7231; 0.0007 0.6658 0.9709; 0.1667 0.9165 0.9759; 0.3336 0.0015 0.2260; 0.4986 0.2513 0.2109; 0.3346 0.1672 0.4855; 0.5014 0.4149 0.4870; 0.3330 0.9992 0.7218; 0.5005 0.2503 0.7349; 0.3336 0.1652 0.9622; 0.4993 0.4189 0.9594; 0.3356 0.5004 0.2375; 0.4983 0.7503 0.2246; 0.3315 0.6679 0.4748; 0.5006 0.9179 0.4745; 0.3325 0.5005 0.7103; 0.5008 0.7484 0.7229; 0.3315 0.6664 0.9729; 0.4987 0.9168 0.9732; 0.6669 0.9993 0.2136; 0.8332 0.2490 0.2272; 0.6650 0.1649 0.4712; 0.8343 0.4170 0.4628; 0.6669 0.0000 0.7339; 0.8319 0.2514 0.7197; 0.6664 0.1666 0.9752; 0.8321 0.4160 0.9846; 0.6647 0.4994 0.2257; 0.8341 0.7499 0.2144; 0.6673 0.6676 0.4614; 0.8329 0.9155 0.4753; 0.6693 0.5020 0.7212; 0.8323 0.7497 0.7341; 0.6665 0.6670 0.9858; 0.8349 0.9169 0.9728"}}, "run_times": ["one route's r²SCAN+rVV10 relaxations and elastic bands in our DFT code, with starts and steps from PET-MAD (96 atoms): 1,134 s on 8 vCPUs (Intel Xeon).", "a search for paths with PET-MAD, and its r²SCAN+rVV10 saddles in our DFT code, 2 runs (96 atoms): 1,243 to 3,593 s each on 16 vCPUs (AMD EPYC, Intel Xeon).", "r²SCAN+rVV10 single points in our DFT code, with a search for lower electronic states and Bader charges (96 atoms): 249 s on 16 vCPUs (AMD EPYC).", "the phases, bands and saddle relaxed again in r²SCAN, in our DFT code, with steps from PET-MAD (96 atoms): 1,190 s on 8 vCPUs (Intel Xeon).", "r²SCAN single points in our DFT code, with a search for lower electronic states (96 atoms): 75 s on 16 vCPUs (Intel Xeon).", "the phases, bands and saddle relaxed again in PBEsol, in our DFT code, with steps from PET-MAD (96 atoms): 323 s on 8 vCPUs (AMD EPYC).", "PBEsol single points in our DFT code, with a search for lower electronic states (96 atoms): 88 s on 16 vCPUs (AMD EPYC).", "the phases, bands and saddle relaxed again in LDA, in our DFT code, with steps from PET-MAD (96 atoms): 587 s on 8 vCPUs (Intel Xeon).", "LDA single points in our DFT code, with a search for lower electronic states (96 atoms): 105 s on 16 vCPUs (Intel Xeon).", "HSE06 single points in our DFT code, with a search for lower electronic states (96 atoms): 1,165 s on 16 vCPUs (Intel Xeon).", "r²SCAN+rVV10 single points in our DFT code, with a search for lower electronic states and Berry phases (96 atoms): 361 s on 16 vCPUs (Intel Xeon).", "r²SCAN single points in our DFT code, with a search for lower electronic states and Berry phases (96 atoms): 163 s on 8 vCPUs (AMD EPYC).", "PBEsol single points in our DFT code, with a search for lower electronic states and Berry phases (96 atoms): 76 s on 16 vCPUs (AMD EPYC).", "LDA single points in our DFT code, with a search for lower electronic states and Berry phases (96 atoms): 102 s on 16 vCPUs (Intel Xeon)."]}